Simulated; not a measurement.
{"formula": "C18S2F10", "space_group": "P-1", "property": "orbital make-up of the electronic states", "method": {"name": "r²SCAN+rVV10, with Löwdin's projections of the states", "program": "our DFT code", "known_error": "In our tests on 61 crystals, our DFT code and VASP agreed within 0.05 eV on a centre and 1 point on a share nine times in ten, but another choice of orbitals often changes a share by 10 to 60% of itself, and typically moves a centre by 0.1 eV, or by 0.3 for an early metal's d and 0.7 for a metal's p."}, "notes": ["Our DFT code projects the states on free atoms' orbitals, made orthogonal by Löwdin's method, and our own script averages over energy, so counts and shares are approximate.", "A shell's centre is the mean energy of the middle 80% of its filled states, over all its element's atoms, and its marks are the means around their 10% and 90% points. Its count includes its share of the bonds, so a formally empty shell has one too.", "Energies are from the valence-band top, and states are counted down to −12 eV. A shell may have gaps between its marks, so its centre is a mean and needn't be a level. Weight in a distant band can pull a mark far out, and the centre too.", "The shares of the highest filled and the lowest empty state are means over any states that are degenerate with them. Those within 0.3 eV can differ, since a flatter band nearby can outweigh that state.", "The rest of the states lies in shells that aren't named, such as most elements' outer s, or in no orbital, as between the atoms.", "The remaining notes are on the crystal's structure and ground state.", "In a crystal of molecules, the gap in r²SCAN+rVV10 was typically 35 to 45% narrower than by G₀W₀ in our tests."], "caution": "Some of these results are doubtful; see the notes after them.", "structure": {"cell": {"a": 7.569, "b": 7.689, "c": 12.99, "alpha": 84.34, "beta": 87.32, "gamma": 70.19}, "sites": [["C", "2i", 0.0176, 0.317, 0.0335], ["C", "2i", 0.066, 0.6008, 0.0595], ["C", "2i", 0.0869, 0.4149, 0.0961], ["C", "2i", 0.1396, 0.205, 0.617], ["C", "2i", 0.1625, 0.0217, 0.6527], ["C", "2i", 0.1767, 0.3664, 0.1957], ["C", "2i", 0.2091, 0.3101, 0.6735], ["C", "2i", 0.2175, 0.5184, 0.229], ["C", "2i", 0.228, 0.2019, 0.2607], ["C", "2i", 0.2526, 0.9444, 0.745], ["C", "2i", 0.2985, 0.2329, 0.7659], ["C", "2i", 0.3037, 0.5065, 0.3225], ["C", "2i", 0.3165, 0.1893, 0.3533], ["C", "2i", 0.3229, 0.0475, 0.8043], ["C", "2i", 0.3551, 0.3409, 0.3845], ["C", "2i", 0.4134, 0.0041, 0.9038], ["C", "2i", 0.4497, 0.1602, 0.9355], ["C", "2i", 0.4677, 0.8436, 0.9712], ["S", "2i", 0.1507, 0.7156, 0.143], ["S", "2i", 0.3803, 0.3538, 0.8469], ["F", "2i", 0.0295, 0.1405, 0.0602], ["F", "2i", 0.0484, 0.2788, 0.5296], ["F", "2i", 0.0953, 0.9214, 0.5981], ["F", "2i", 0.1844, 0.4865, 0.6404], ["F", "2i", 0.1971, 0.0504, 0.2362], ["F", "2i", 0.2664, 0.7692, 0.7746], ["F", "2i", 0.3361, 0.6533, 0.3534], ["F", "2i", 0.3656, 0.0309, 0.4138], ["F", "2i", 0.4402, 0.3247, 0.4737], ["F", "2i", 0.4451, 0.6868, 0.9474]], "relaxed_in": "r²SCAN+rVV10", "starting_structure": "a measured one from the Crystallography Open Database"}, "values": {"filled_shells": {"C 2p": {"electrons_per_atom": 2.4, "centre_eV": -6.16, "lower_mark_eV": -10.6, "upper_mark_eV": -1.3}, "S 3p": {"electrons_per_atom": 3.8, "centre_eV": -4.04, "lower_mark_eV": -7.6, "upper_mark_eV": -0.5}, "F 2p": {"electrons_per_atom": 5.2, "centre_eV": -6.82, "lower_mark_eV": -9.9, "upper_mark_eV": -4.0}}, "shares_within_0.3_eV_of_the_valence_band_top_percent": {"C 2p": 51, "S 3p": 39, "F 2p": 9, "the rest": 1}, "shares_within_0.3_eV_of_the_conduction_band_bottom_percent": {"C 2p": 85, "F 2p": 6, "S 3p": 5, "the rest": 4}, "shares_of_the_highest_filled_state_percent": {"C 2p": 54, "S 3p": 34, "F 2p": 10, "the rest": 1}, "shares_of_the_lowest_empty_state_percent": {"C 2p": 86, "F 2p": 6, "S 3p": 5, "the rest": 3}}, "ground_state": {"method": "r²SCAN+rVV10", "program": "our DFT code", "energy_above_hull_meV_per_atom": 278, "magnetic_order": "none"}, "notes_on_the_results": {"notes": ["What a shell has below the lowest energy that is counted, as in the 2s bands of N, O and F, is left out, so its count can be short. That limit may run through a band here, so the marks and centres of C 2p may depend on it."]}, "run_times": {"this_property": ["Our DFT code, r²SCAN+rVV10 single point with density of states (60 atoms, 48 k-points, 320-point k-mesh for the density of states): 3.2 min on 16 vCPUs (AMD EPYC)."]}}